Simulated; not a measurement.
{"formula": "Mo2Mn21C6", "space_group": "Fm-3m", "property": "Bader charges", "method": {"name": "r²SCAN, with Bader's analysis of the density", "program": "our DFT code", "known_error": "In our tests on over 100 crystals, our DFT code's and VASP's mean charges of an element differed by 0.01 e in the median, and by about 0.3 e at most, in perchlorates, where our DFT code's match a calculation with all the electrons."}, "notes": ["Sites are numbered by element in the order of the structure's list, and are given only where an element's atoms differ by 0.05 e or more.", "A range is over the atoms of one site, which the magnetic order or its distortion makes unlike.", "A Bader charge is not an oxidation state: in a salt it's usually smaller, and in an alloy it also counts how the atoms share the space.", "Our own script averages the atoms' charges, and gives any maximum of the density on a bond between two like atoms of a non-metal or metalloid to those atoms.", "Electrons between the atoms, as in an electride, count as an atom's unless the density has a maximum there.", "The remaining notes are on the crystal's structure and ground state.", "A non-collinear magnetic order, of which none was calculated, may be lower.", "r²SCAN can give a metal moments that are too large, or that the real one lacks, and can choose the wrong order.", "r²SCAN's large moments on Mn made several metals' volumes over 5% too large in our tests."], "caution": "The crystal's structure or ground state is in some doubt; see the notes after the results.", "values": {"mean_charges_e": {"Mo": 0.26, "Mn": 0.4, "C": -1.49}, "charges_of_unlike_sites_e": {"Mn1": 0.25, "Mn2": {"from": 0.37, "to": 0.54}, "Mn3": {"from": 0.25, "to": 0.46}}, "mean_basin_volumes_Å3": {"Mo": 15.3, "Mn": 10.4, "C": 9.6}}, "structure": {"cell": {"a": 10.692}, "sites": [["Mo", "8c", 0.25, 0.25, 0.25], ["Mn", "4a", 0, 0, 0], ["Mn", "32f", 0.384, 0.384, 0.384], ["Mn", "48h", 0, 0.1704, 0.1704], ["C", "24e", 0.2804, 0, 0]], "relaxed_in": "r²SCAN", "starting_structure": "a calculated one from the Alexandria database"}, "ground_state": {"method": "r²SCAN", "program": "our DFT code", "energy_above_hull_meV_per_atom": 100, "magnetic_order": "ferrimagnetic", "kind_of_order_is_decided_in_this_method": false}, "notes_on_the_results": {"notes": ["The remaining notes are on the crystal's structure and ground state.", "The magnetic order is undecided, since the lowest states are too close to rank with confidence.", "In its magnetic order, a distortion strains the crystal by up to 0.7% and shifts atoms by up to 0.08 Å, which is averaged out in the structure that is given."]}, "run_times": {"this_property": ["Our DFT code, r²SCAN single point with Bader charges (29 atoms, 300 k-points, spin-polarised): 20 min on 16 vCPUs (Intel Xeon)."]}}